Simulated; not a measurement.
{"material": "amorphous Al₃₂Si₃₂Ta₂₂Y₁₄ oxide", "family": "silicate, aluminate and oxynitride glasses", "design": {"Al": 32, "Mg": 0, "Sr": 0, "La": 0, "Y": 14, "Sc": 0, "Ta": 22, "Ti": 0, "nitrogen": 0}, "nominal_atomic_percent": {"Al": 11.11, "Si": 11.11, "Ta": 7.64, "Y": 4.86, "O": 65.28}, "method": "A learned potential (a NEP fitted to r²SCAN) cooled 16 melts of about 399 atoms from 3526 K at 7 K/ps in LAMMPS. Anions were kept from pairing in the melts, and any percentage of N in the name is of the anions. The densities and neighbours are the potential's, at 300 K, over the 16 that stayed amorphous. The mean coordination counts the anions around a cation, which lie within 2.4 Å of Al, 2.1 Å of Si, 2.6 Å of Ta and 3 Å of Y. The neighbours are counted in the same way. The rest are means over small cells, which the potential quenched faster. r²SCAN in the DFT code relaxed the atoms without spin, in a cell whose volume the potential had set, and HSE06 was run on the result. A gap lies between a cell's highest filled and lowest empty levels at Γ, so tail and defect states count. The formation energy is from the elements' crystals and O₂ and N₂ molecules, with no correction. The quench is many orders of magnitude faster than any real melt's, and the glass has no hydrogen or pores, so a deposited film may be denser or lighter. This composition may crystallise or unmix when it is really melted.", "check_against_measurements": {"summary": "This method's density was compared with 56 measurements on bulk silicate, aluminate and oxynitride glasses, of which 23 were new after the potential's last refit. It was 4% low on average and 11% low at worst, in the only glass with Ta, and a change between two glasses was off by 3.7% (root mean square). Only one glass had Ti, and every one with nitrogen also had Mg, Sr, Sc, Y or La. The number density is the same quantity over the known mean mass, so it has the same errors. No deposited film was compared, and nor was any gap, formation energy or coordination number.", "properties": {"density": {"bar": "met", "least_change_taken_as_resolved": "8%"}, "number density": {"bar": "met", "least_change_taken_as_resolved": "8%"}}}, "density_g_per_cm3": {"mean": 4.16, "standard_error": 0.018}, "atoms_per_nm3": {"mean": 72.191, "standard_error": 0.304}, "mean_coordination": {"mean": 4.781, "standard_error": 0.011}, "formation_energy_ev_per_atom": {"mean": -3.096, "standard_error": 0.004}, "r2scan_gap_ev": {"mean": 4.055, "standard_error": 0.113}, "hse06_gap_ev": {"mean": 5.212, "standard_error": 0.109}, "each_glass_density_g_per_cm3": [4.237, 4.157, 4.156, 4.276, 4.177, 4.146, 4.094, 4.02, 4.131, 4.075, 4.232, 4.134, 4.114, 4.262, 4.109, 4.234], "neighbours": {"Al": {"O": {"number": 4.281, "distance_angstrom": 1.802}}, "Si": {"O": {"number": 4.007, "distance_angstrom": 1.632}}, "Ta": {"O": {"number": 5.431, "distance_angstrom": 1.985}}, "Y": {"O": {"number": 6.671, "distance_angstrom": 2.383}}}, "small_cells": {"asked": 6, "relaxed": 6, "with_hse06": 6, "whose_relaxation_ended_early": 0, "with_crystalline_order": 0}, "run_times": ["a learned potential's quench at 7 K/ps in LAMMPS, 4 melts to a run, 4 runs (397 to 400 atoms): 3,955 to 4,462 s each on 4 vCPUs (AMD EPYC).", "a learned potential's quench of 6 small cells in LAMMPS (78 atoms): 250 s on 4 vCPUs (AMD EPYC).", "r²SCAN relaxation, 6 runs (78 to 83 atoms): 28 to 87 s each on 16 vCPUs (AMD EPYC).", "r²SCAN single point, 6 runs (78 to 83 atoms): 6 to 11 s each on 16 vCPUs (AMD EPYC).", "HSE06 single point, 6 runs (78 to 83 atoms): 14 to 30 s each on 16 vCPUs (AMD EPYC, Intel Xeon)."]}